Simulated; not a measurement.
{"formula": "KPO2NH", "space_group": "R-3", "property": "spin–orbit splittings at the band edges", "method": {"name": "r²SCAN with spin–orbit coupling", "program": "dft", "known_error": "In our tests on 11 semiconductors with no atom heavier than tellurium, r²SCAN's split-off energies were typically 5% under the measured ones (in Carrier and Wei, arXiv:cond-mat/0403409), while its gaps are usually too narrow, and its spin splittings have had only one test against measurement (Sakano et al., arXiv:1205.3005)."}, "notes": ["The bands, and so the gap, were made self-consistent with spin–orbit coupling, with no atom moved.", "The crystal has an inversion, which with time reversal keeps every level twofold, so no band's spins are split.", "Coordinates of k are in the reciprocal axes of the conventional cell.", "The remaining notes are on the crystal's structure and ground state.", "The gap in r²SCAN is typically 20 to 30% too narrow, by our tests."], "values": {"r²SCAN_gap_without_the_coupling_eV": 6.07, "r²SCAN_gap_with_the_coupling_eV": 6.07, "valence_top_at": "near k = (0.75, −0.42, 0.42)", "conduction_bottom_at": "Γ", "valence_spin_splitting_meV": 0, "valence_spin_splitting_coefficient_α_eV_Å": 0, "conduction_spin_splitting_meV": 0, "conduction_spin_splitting_coefficient_α_eV_Å": 0}, "structure": {"cell": {"a": 12.641, "c": 10.174}, "sites": [["K", "18f", 0.0376, 0.2636, 0.0902], ["P", "18f", 0.0229, 0.1472, 0.6976], ["O", "18f", 0.029, 0.1749, 0.8411], ["O", "18f", 0.0392, 0.2437, 0.6], ["N", "18f", 0.0211, 0.1332, 0.3379], ["H", "18f", 0.0284, 0.1696, 0.43]], "relaxed_in": "r²SCAN", "starting_structure": "a calculated one from the Materials Project"}, "ground_state": {"method": "r²SCAN", "program": "dft", "energy_above_hull_meV_per_atom": 0, "magnetic_order": "none"}, "notes_on_the_results": {"notes": ["Without the coupling, neither edge is a threefold level that lies clear of the other bands, so no split-off energy is given."]}, "run_times": {"this_property": ["r²SCAN+SOC single point with band energies (36 atoms, 3×3×3 k-mesh, with a search for the band edges over many further k-points): 23 s on 16 vCPUs (AMD EPYC)."]}}